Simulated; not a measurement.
{"formula": "CaGa2Te4", "space_group": "Cccm", "property": "dielectric response", "method": {"name": "r²SCAN perturbation theory for the field, and r²SCAN+rVV10 finite displacements for the vibrations, at 0 K", "program": "dft", "known_error": "In our tests against measurements, in r²SCAN, electronic permittivities of main-group and closed-shell compounds were typically 4% too high (65 crystals), and static ones under 20 were 4% off (85, mostly measured at room temperature)."}, "notes": ["In our tests on crystals that have gaps under 1.5 eV and no Pb or Bi, the electronic permittivity was up to 40% off.", "The indices and the reflectance, at normal incidence, hold well below the gap and above the vibrations, and the polarisability is by Clausius and Mossotti's relation. A single permittivity is a mean over directions, and the single index and the reflectance follow from the mean electronic permittivity. The principal indices are listed lowest first, and the birefringence is their spread.", "Tensors have x along a and y in the plane of a and b, and a Born tensor is that of the atom at its site's listed position, with a row for each direction of the field. An element's sites are numbered in the structure's order.", "The listed frequencies are harmonic, at Γ and transverse, with each degenerate set given once. Stability away from Γ wasn't calculated.", "The values leave out spin–orbit coupling.", "The remaining notes are on the crystal's structure and ground state.", "Without spin–orbit coupling, a narrow gap in r²SCAN+rVV10 of a compound of Sb, Te, Hg or Tl can be too wide as well as too narrow."], "caution": "Some of these results are doubtful; see the notes after them.", "values": {"static_permittivity": 14.7, "electronic_permittivity": 9.01, "ionic_permittivity": 5.64, "refractive_index": 3.0, "principal_refractive_indices": [2.823, 2.837, 3.318], "birefringence": 0.494, "reflectance_below_the_gap": 0.25, "electronic_polarisability_Å3_per_formula_unit": 37.8, "static_permittivity_tensor": [[17.4, 0, 0], [0, 14.0, 0], [0, 0, 12.5]], "electronic_permittivity_tensor": [[11.0, 0, 0], [0, 8.05, 0], [0, 0, 7.97]], "born_charges_e": [{"site": "Ca", "mean": 2.76, "tensor": [[2.01, 0, 0], [0, 3.13, 0], [0, 0, 3.13]]}, {"site": "Ga", "mean": 2.78, "tensor": [[3.74, -0.4, 0], [-0.06, 2.32, 0], [0, 0, 2.27]]}, {"site": "Te1", "mean": -2.07, "tensor": [[-2.39, -0.32, 0], [-0.35, -1.73, 0], [0, 0, -2.1]]}, {"site": "Te2", "mean": -2.08, "tensor": [[-2.36, 0.25, 0], [0.31, -2.15, 0], [0, 0, -1.74]]}], "infrared_active_frequencies_cm-1": [32, 44, 75, 79, 79, 108, 111, 117, 132, 142, 181, 181, 205, 208, 208], "permittivity_that_each_adds": [0.19, 0.0, 0.26, 0.08, 0.02, 0.41, 0.71, 0.0, 0.81, 1.11, 0.1, 1.01, 0.37, 0.29, 0.28], "other_optical_frequencies_cm-1": [51, 53, 59, 63, 70, 70, 75, 76, 80, 88, 98, 108, 111, 125, 141, 142, 153, 174, 175, 177, 179, 219, 239, 242], "highest_polar_longitudinal_frequency_cm-1": 225}, "structure": {"cell": {"a": 6.717, "b": 11.368, "c": 11.401}, "sites": [["Ca", "4a", 0, 0, 0.25], ["Ga", "8l", 0.0018, 0.2611, 0], ["Te", "8k", 0.25, 0.25, 0.1786], ["Te", "8l", 0.2323, 0.9277, 0]], "relaxed_in": "r²SCAN+rVV10", "starting_structure": "a calculated one, made by putting other elements into a structure from the Materials Project or the Crystallography Open Database and relaxing it with the learned potential PET-OMat"}, "ground_state": {"method": "r²SCAN+rVV10", "program": "dft", "energy_above_hull_meV_per_atom": 22, "magnetic_order": "none"}, "notes_on_the_results": {"notes": ["The least direct gap is only 0.75 eV in r²SCAN+rVV10, whose gaps are usually too narrow, so the electronic permittivity and the figures that grow with it may be too large. In our tests r²SCAN's ε∞ was 7% above measurement in GaAs, but 29% in Cu₂O, whose band edge has d states.", "Of the 5.64 that the ions add to the mean permittivity, 1.11 comes from the vibration at 142 cm⁻¹ (kinetic energy 80% Ca and 19% Te), 1.01 from that at 181 cm⁻¹ (73% Ga and 26% Te) and 0.81 from that at 132 cm⁻¹ (58% Te and 42% Ca). The lowest vibration that adds 0.1 or more is at 32 cm⁻¹ (77% Te and 23% Ga), and adds 0.19. The polar vibrations' mean frequency, weighted by what each adds and taken over inverse squares, is 107 cm⁻¹.", "The lowest optical vibration's kinetic energy is 77% Te and 23% Ga, and the highest one's 77% Ga and 21% Te.", "The structure's symmetry forbids piezoelectricity."]}, "run_times": {"this_property": ["r²SCAN+rVV10 finite-difference Γ-point phonons with their ground state (14 atoms, 108 k-points): 3.3 min on 16 vCPUs (AMD EPYC).", "r²SCAN DFPT permittivity and Born charges with their ground state (14 atoms, 108 k-points, 256-point k-mesh for the density and further k-points of its own for the field's response): 84 s on 16 vCPUs (AMD EPYC).", "Together these used 75 vCPU-minutes."]}}